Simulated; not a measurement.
{"formula": "BaAu2In2", "space_group": "Pnma", "property": "electric field gradients and quadrupole couplings", "method": {"name": "r²SCAN", "program": "dft", "known_error": "These runs use's own PAW data, which differ from the ground state's."}, "notes": ["The gradients are for atoms at rest. Vzz is the tensor's principal value of largest size. A coupling is the size of eQVzz/h, for the isotope's tabulated quadrupole moment Q (Stone, IAEA, INDC(NDS)-0833, 2021). A site's number counts its element's sites in the structure's order.", "Spin–orbit coupling is left out, which can move the gradients at and beside Au and In. In our tests it moved some heavy elements' by next to nothing, and Bi's in Bi₂Se₃ by over half.", "At Ba, In1 and In2, a coarser mesh of k-points may change the gradient by up to a quarter, or by 0.04 × 10²¹ V/m² where it is small."], "caution": "Some of these results are doubtful; see the notes after them.", "values": {"sites": {"Ba": {"Vzz_1e21_V_per_m2": 3.32, "asymmetry": 0.6, "isotope": "137Ba", "quadrupole_coupling_size_MHz": 18.9, "highest_NQR_line_MHz": 10.0}, "Au1": {"Vzz_1e21_V_per_m2": 33.0, "asymmetry": 0.17, "Vzz_axis": "at 68° to its shortest bond (to In)", "isotope": "197Au", "quadrupole_coupling_size_MHz": 436, "highest_NQR_line_MHz": 219}, "Au2": {"Vzz_1e21_V_per_m2": -4.21, "asymmetry": 0.53, "Vzz_axis": "towards a neighbouring In", "isotope": "197Au", "quadrupole_coupling_size_MHz": 55.6, "highest_NQR_line_MHz": 29.1}, "In1": {"Vzz_1e21_V_per_m2": -4.89, "asymmetry": 0.04, "isotope": "115In", "quadrupole_coupling_size_MHz": 91.2, "highest_NQR_line_MHz": 15.2}, "In2": {"Vzz_1e21_V_per_m2": -5.78, "asymmetry": 0.28, "isotope": "115In", "quadrupole_coupling_size_MHz": 108, "highest_NQR_line_MHz": 17.9}}}, "structure": {"cell": {"a": 8.861, "b": 4.775, "c": 12.409}, "sites": [["Ba", "4c", 0.2209, 0.25, 0.1654], ["Au", "4c", 0.4099, 0.25, 0.478], ["Au", "4c", 0.4693, 0.25, 0.8384], ["In", "4c", 0.1032, 0.25, 0.4506], ["In", "4c", 0.1373, 0.25, 0.8572]], "relaxed_in": "r²SCAN", "starting_structure": "a measured one from the Crystallography Open Database"}, "ground_state": {"method": "r²SCAN", "program": "dft", "energy_above_hull_meV_per_atom": 0, "magnetic_order": "none"}, "notes_on_the_results": {"notes": ["At Au2, a coarser mesh of k-points changes the gradient by 9%.", "By Löwdin's projections in the DFT code, Au1's d orbitals hold 9.66 electrons, and dxy + dx²−y² − (dxz + dyz)/2 − dz² is −0.04, with z along the axis of Vzz; Au2's d orbitals hold 9.65 electrons, and dxy + dx²−y² − (dxz + dyz)/2 − dz² is −0.01, with z along the axis of Vzz. These counts move charge from anions to cations, so they compare only between sites with like neighbours, and to about 0.03 electron. A positive imbalance makes Vzz more positive, but uneven p orbitals, which aren't counted, often outweigh it.", "The gradient at Au1 and Au2 is less sure than the known error says. Those of linear gold(I) were 11 to 38% too small, and those of square-planar gold(III) up to 1.9 mm/s off, most of all where the measured one is near zero."]}, "run_times": {"this_property": ["r²SCAN single point with electric field gradients (20 atoms, 455 k-points): 4.0 min on 16 vCPUs (Intel Xeon).", "r²SCAN single point with electric field gradients on a coarser k-mesh as a check (20 atoms, 168 k-points): 60 s on 4 vCPUs (Intel Xeon).", "r²SCAN single point (20 atoms, 168 k-points): 32 s on 16 vCPUs (AMD EPYC).", "Together these used 76 vCPU-minutes."]}}